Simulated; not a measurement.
{"formula": "MgNb2O6", "space_group": "Pbcn", "property": "relaxed structure and ground state", "method": {"name": "revPBE", "program": "dft", "in_general": "The crystal is relaxed with density functional theory in a plane-wave PAW code, using revPBE, a GGA functional, with spin. DFT starts from a learned potential's guess (PET-MAD or PET-OMat) where that lies near the starting structure, and from the starting structure too where the guess goes far. A few collinear magnetic orders are tried wherever a moment survives, and the relaxation keeps the starting symmetry unless such an order lowers it. All this is at 0 K, for perfectly ordered crystals, without zero-point energy, spin–orbit coupling, a Hubbard U or long-range dispersion forces."}, "values": {"volume_Å3_per_atom": 11.94, "density_g_per_cm3": 4.73, "formation_energy_eV_per_atom": -2.579, "band_gap_eV": 3.65, "least_direct_gap_eV": 3.65, "magnetic_order": "none"}, "structure": {"cell": {"a": 14.431, "b": 5.847, "c": 5.095}, "sites": [["Mg", "4c", 0, 0.1673, 0.25], ["Nb", "8d", 0.1604, 0.3176, 0.7443], ["O", "8d", 0.0796, 0.1194, 0.5929], ["O", "8d", 0.0973, 0.3958, 0.0658], ["O", "8d", 0.245, 0.3703, 0.4161]], "relaxed_in": "revPBE", "starting_structure": "a measured one from the Crystallography Open Database", "before_relaxation": {"space_group": "Pbcn", "cell": {"a": 14.188, "b": 5.7, "c": 5.033}, "sites": [["Mg", "4c", 0, 0.1688, 0.25], ["Nb", "8d", 0.1599, 0.3181, 0.7462], ["O", "8d", 0.0796, 0.1163, 0.5923], ["O", "8d", 0.0955, 0.3944, 0.0679], ["O", "8d", 0.244, 0.3778, 0.4167]]}}, "measured": ["Measured at an unlisted temperature: a = 14.188 Å, b = 5.700 Å and c = 5.033 Å (Pagola et al., Journal of Solid State Chemistry, 1997; COD 9012222). The relaxed volume is 5.6% larger. In the measured cell, the relaxed fractional coordinates put every atom within 0.05 Å of its measured place."], "notes_on_the_results": {"notes": ["Relaxed MgNb₂O₆: space group Pbcn, 36 atoms in the primitive cell, 11.94 Å³ per atom, 4.73 g/cm³", "Neighbours: Mg has 6 O (2 at 2.11, 2 at 2.15 and 2 at 2.18 Å) [MgO₆ octahedron, angles 80 to 103°]. Nb has 6 O at 1.82 to 2.36 Å [NbO₆ octahedron, uneven bonds, angles 75 to 106°]. O1 has 1 Nb at 1.82 Å and 2 Mg at 2.11 and 2.18 Å. O2 has 2 Nb at 1.93 and 2.11 Å and 1 Mg at 2.15 Å. O3 has 3 Nb (1 at 1.96, 1 at 2.09 and 1 at 2.36 Å, the nearest two 133° apart). The shortest Mg–Mg distance is 3.21 Å, Nb–Nb 3.32 Å and Mg–Nb 3.53 Å.", "Formation energy: −2.579 eV per atom, from hcp Mg (space group P6_3/mmc), bcc Nb (space group Im-3m) and O₂ molecules.", "Magnetism: no moments survive from a start with parallel spins.", "Band gap (revPBE): 3.65 eV, direct, at Γ."]}, "run_times": {"this_calculation": ["The learned potential PET-MAD, first guess at the structure, which DFT may not use (36 atoms): 94 s on 4 vCPUs (AMD EPYC).", "revPBE single point, 2 runs (36 atoms): 25 s (24 k-points, spin-polarised) and 42 s (100 k-points) on 4 vCPUs (AMD EPYC).", "revPBE relaxation (36 atoms, 24 k-points, 6 steps): 6 s on 16 vCPUs (AMD EPYC).", "revPBE single point with band energies (36 atoms, 24 k-points, bands at 47 k-points): 13 s on 16 vCPUs (Intel Xeon).", "revPBE single point with band energies (36 atoms, 24 k-points, bands at 19 k-points): 30 s on 4 vCPUs (AMD EPYC).", "Together these used 18 vCPU-minutes."]}}